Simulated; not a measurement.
{"step": "Co(CO)3(NO)* → Co(CO)2(NO)* + CO*", "covered_by": "Co*, 24 in the cell, or 20.5 a nm²", "face": "CoSi(100)", "about": "Part of a network of reactions for the thermal atomic layer deposition of CoSi on itself. The slab was cut from the crystal at rev-vdW-DF2's lattice (a = 4.419 Å), and is 7.5 Å thick, with its lowest 50% of atoms held and Co and Si outermost. In rev-vdW-DF2 it had the lowest surface energy, by only 1 to 3%, of 29 endings of 6 low-index faces that aren't polar, each in its smallest cell, at chemical potentials midway between those of the film's equilibria with its two neighbouring solids. In rev-vdW-DF2's tests of this slab with Cl, CO and an adatom, a finer k-mesh than the energies' moved an energy of adsorption by up to 0.008 eV (0.5%), a wider cell (where the site was the same) by 0.005 eV (0.3%), and more held layers by 0.01 eV (0.7%), where the percentages are of those energies' mean size. The clean slab has no moment in rev-vdW-DF2, but r²SCAN+rVV10 has a magnetic state that is 20 meV an atom lower, which isn't used.", "method": "Plane-wave PAW DFT in our DFT code. rev-vdW-DF2 made the structures and vibrations, from starts that learned potentials proposed, and r²SCAN+rVV10, optB88-vdW and RPBE are single points on those structures. optB88-vdW is close kin to rev-vdW-DF2, so their agreement shows little. RPBE has no dispersion, so it binds large fragments too weakly, to the slab and to each other. A star marks what is adsorbed. Energies are electronic, with no zero-point energy unless they say so. PET-MAD ran with D3 dispersion. The slab is Co48Si48, with its lowest 48 atoms held, in a cell of 1.17 nm² by 27.5 Å, with a dipole correction. Its k-mesh is 2×2 shifted for structures and 3×3 for energies, which are extrapolated from a Gaussian smearing of 0.2 eV. Each energy had a search for lower electronic states. rev-vdW-DF2's also tested for a magnet, and the other methods have spin only where it found one. In a bond or a structure the slab's atoms are marked (s) and the layer's (l), and z is from the slab's highest atom under the layer alone. Atoms count as bonded within 1.22 times the sum of their covalent radii plus 0.1 Å, and hollows of different stacking aren't told apart. Wavenumbers are with the slab held still, so by the reduced mass the stretch of a bond to one of its atoms is too low, by up to about half where that atom is much the lighter. The layer is held still too, so the stretch of a heavy atom's bond to one of its light atoms can be several times too low. The layer serves as the surface. Its atoms stay near their places in the lowest arrangement found in which all touch the slab, and none of the slab's moves by over about 1.8 Å. Each energy is taken against that layer alone. Whatever the equation names is added to the whole layer. Whether such a layer would form, or last at a process's temperature, isn't tested here. Each reactant and product is at its lowest found, in a cell of its own with the whole layer.", "the_layer_alone_in_rev-vdW-DF2": {"copies_by_their_bonds": {"Co to 1 Co and 1 Si": 12, "Co to 2 Co and 3 Si": 6, "Co to 3 Co and 2 Si": 6}, "contacts_of_bonding_length_between_copies": {"Co–Co": 72}}, "search": "The learned potential PET-MAD began 18 scans and 40 guesses with the bonds half made, and refined the lowest. DFT tried 3 of its lowest paths, and a lower one may exist. Moves between sites are taken to be faster than the step.", "known_errors": ["Against 15 barriers of small molecules on Ru, Rh, Ir and NiAl, derived from measurements (three are those of functionals that match molecular beams, one of them RPBE), the mean absolute error was 0.41 eV (46% of the mean size) in rev-vdW-DF2, 0.50 (55%) in r²SCAN+rVV10, 0.35 (39%) in optB88-vdW and 0.16 (18%) in RPBE. On average rev-vdW-DF2 put the 7 from the gas 0.56 eV (77%) too low, the 5 splittings on the surface 0.29 eV (31%) too low and the 3 recombinations 0.28 eV (22%) too high. In rev-vdW-DF2, 29 differences between them of over 0.2 eV (0.87 on average) were 58% off, and 86% had the right sign. So rev-vdW-DF2 missed our pass mark (0.2 eV and 25%, with differences under 50% off and 85% right in sign). RPBE met it. Trends between faces are barely tested. No measured case had a halogen, a precursor or a large ligand, or was on Mo or a silicide.", "In all 26 whole reactions that were checked against tabulated enthalpies (of metal halides, carbonyls and RuO₄), all four methods put the way from the gaseous precursor to the film too far uphill, by a mean 1.6 to 1.9 eV a molecule (47% to 57% of the mean size). Their spread doesn't show this error, and how it's shared among the steps is unknown.", "That check is of clean faces. Among spectators only two values were checked, water's binding among O on Ru and CO's barrier to burning among O on Rh (with 0.44 of a layer, against the measured 0.5), and the mean absolute error was 0.18 eV (20% of the mean size) in rev-vdW-DF2, 0.33 (37%) in r²SCAN+rVV10, 0.18 (21%) in optB88-vdW and 0.27 (30%) in RPBE. These are too few for a pass.", "A lower arrangement may exist. A fragment that is no step's reactant has seldom had such a start.", "Of 161 random states and tops on covered faces, a search twice as long from another seed found one lower by over 0.1 eV for 29 (18%), by 1.12 eV at most, and only a higher one for 25. It found one for 1 of the 2 that had none.", "In 14 random cases with no spin in the narrower cells, VASP's r²SCAN+rVV10 gave the saddles' heights over their two ends within 0.008 eV of this program's on average (1.0% of their mean size), and 0.04 eV at worst."], "outcome": "The top is a saddle that was converged on DFT's forces, with a negative curvature along its mode. DFT relaxations from its two sides gave the structures before and after it. Those could stop at 0.05 eV/Å, so either may be a shelf and no true minimum.", "top_above_the_reactants_eV": {"covered": {"rev-vdW-DF2": 0.08, "r²SCAN+rVV10": -0.03, "optB88-vdW": 0.08, "RPBE": 0.03, "range": "0.11 eV, of values near zero (0.11 eV without RPBE)"}}, "top_above_the_free_molecule_eV": {"covered": {"rev-vdW-DF2": -3.67, "optB88-vdW": -3.54, "RPBE": -1.29, "signs": "agree"}}, "rates": {"about": "By transition-state theory, at kT/h over the highest in free energy of the top and the two sides, with no tunnelling, diffusion or count of equivalent paths. Where two fragments meet, a constant is per site, and is to be multiplied by both coverages. The adsorbate's atoms vibrate harmonically on a rigid slab, with imaginary modes and those under 50 cm⁻¹ raised to that, which understates the entropy of what is loosely bound. They leave out the layer's own vibrations and the entropy of its arrangements. The products apart have no energy here, so no rise to them is counted.", "°C": [200, 300, 400], "forward": {"rev-vdW-DF2_zero_point_change_to_the_top_eV": -0.01, "rev-vdW-DF2_prefactor_over_the_top_at_300_°C_per_s": "1.4e+13", "log10_rate_constant_per_s": {"rev-vdW-DF2": [12.4, 12.5, 12.6], "r²SCAN+rVV10": [13.0, 13.1, 13.1], "optB88-vdW": [12.4, 12.5, 12.6], "RPBE": [12.9, 13.0, 13.0], "range": [0.6, 0.6, 0.5], "range_without_RPBE": [0.6, 0.6, 0.5]}}, "from_the_gas": {"about": "Of an ideal gas that is trapped at every collision, and then either leaves or takes this step, on 15 sites a nm².", "collisions_per_site_and_s_at_10_Pa": [6100.0, 5600.0, 5100.0], "log10_chance_per_collision": {"rev-vdW-DF2": [0.0, 0.0, 0.0], "r²SCAN+rVV10": [0.0, 0.0, 0.0], "optB88-vdW": [0.0, 0.0, 0.0], "RPBE": [0.0, 0.0, 0.0], "range": [0.0, 0.0, 0.0], "range_without_RPBE": [0.0, 0.0, 0.0]}}}, "in_rev-vdW-DF2": {"apart": {"Co(CO)3(NO)*": "Co to 4 Co; C to 2 Co (×2); O to 1 Co; N to 3 Co; O to 2 Co"}, "along_the_path": {"before": {"eV_against_the_top_on_the_structures_mesh": -0.03, "parting_Co1–C2_Å": 1.98, "bonded": "Co to 4 Co; C to 1 Co; C to 3 Co; O to 1 Co; N to 2 Co; O to 2 Co"}, "top": {"eV_against_the_top_on_the_structures_mesh": 0.0, "parting_Co1–C2_Å": 2.33, "bonded": "Co to 4 Co; C to 1 Co; C to 3 Co; O to 1 Co; N to 2 Co; O to 2 Co"}, "after": {"eV_against_the_top_on_the_structures_mesh": -0.4, "parting_Co1–C2_Å": 3.93, "bonded": "Co to 5 Co; C to 3 Co (×2); O to 1 Co; N to 2 Co; O to 2 Co"}}, "at_the_top": {"bonds_to_the_slab_Å": {"Co1–Co(l)": [2.42, 2.54, 2.55, 2.59], "C2–Co(l)": [1.77], "C6–Co(l)": [1.97, 2.08, 2.12], "O7–Co(l)": [1.96], "N8–Co(l)": [1.82, 1.87], "O9–Co(l)": [1.96, 2.12]}, "own_bonds_Å": {"Co1–C2": 2.33, "C2–O3": 1.17, "Co1–C4": 1.77, "C4–O5": 1.15, "Co1–C6": 1.88, "C6–O7": 1.25, "Co1–N8": 1.83, "N8–O9": 1.35}, "bader_charge_e": -1.62, "bader_charges_e": {"Co1": 0.56, "C2": 0.78, "O3": -1.09, "C4": 0.96, "O5": -1.09, "C6": 0.35, "O7": -1.04, "N8": -0.46, "O9": -0.59}, "work_function_eV": {"the_layer_alone": 5.01, "with_it": 5.56}, "moment_of_the_cell_μB": {"the_layer_alone": 41.32, "with_it": 37.23}, "wavenumbers_cm-1": "111i 38 53 65 101 124 150 162 211 268 290 322 345 364 396 401 413 422 447 474 492 518 569 930 1407 1880 2030"}}, "notes": ["The clean face's top is no saddle."], "doubts": ["Some of these results are doubtful; see the notes after them."], "notes_on_the_results": {"doubts": ["Co(CO)3(NO)* has a moment, but r²SCAN+rVV10 would make the whole slab a magnet. So that method ran without spin, and its energy includes rev-vdW-DF2's change with spin, of -3.94 eV.", "In rev-vdW-DF2 1 of 5 starts of Co(CO)3(NO)* didn't stay as they were. The lowest of those became Co(CO)2(NO)* + CO*, 0.12 eV below the given state, which may be short-lived.", "On PET-MAD 49 of 112 starts of Co(CO)3(NO)* broke up, so it may split as it lands. Its state is only the lowest that stayed whole.", "The top has a moment, but r²SCAN+rVV10 would make the whole slab a magnet. So that method ran without spin, and its energy includes rev-vdW-DF2's change with spin, of -3.91 eV.", "The layer alone has a moment, but r²SCAN+rVV10 would make the whole slab a magnet. So that method ran without spin, and its energy includes rev-vdW-DF2's change with spin, of -4.89 eV."]}, "run_times": ["a search for a fragment's layers with the learned potential PET-MAD (124 atoms): 4,373 s on 16 vCPUs (AMD EPYC).", "anneals by molecular dynamics, and relaxations with a learned potential, and not DFT (120 atoms): 119 s on one shared H100.", "relaxations with a learned potential, and not DFT (120 atoms): 2 s on one shared H100.", "rev-vdW-DF2 relaxation of a slab in our DFT code, 5 runs (120 atoms): 285 to 384 s each on 16 vCPUs (AMD EPYC).", "rev-vdW-DF2 single point on a slab in our DFT code, with a search for lower electronic states, 3 runs (120 to 129 atoms): 258 to 355 s each on 32 vCPUs (AMD EPYC).", "a search for a fragment's poses with the learned potential PET-MAD (129 atoms): 4,239 s on 16 vCPUs (Intel Xeon).", "a search for a step's saddles with the learned potential PET-MAD (129 atoms): 1,354 s on 16 vCPUs (AMD EPYC).", "rev-vdW-DF2 search for a saddle and its ends in our DFT code, with the learned potential PET-MAD choosing the steps (129 atoms): 4,185 s on 16 vCPUs (AMD EPYC).", "r²SCAN+rVV10 single point on a slab in our DFT code, with a search for lower electronic states, 2 runs (120 to 129 atoms): 289 to 328 s each on 16 vCPUs (AMD EPYC).", "rev-vdW-DF2 single point on a slab in our DFT code, with a search for lower electronic states, 3 runs (120 to 129 atoms): 76 to 682 s each on 16 vCPUs (AMD EPYC, Intel Xeon).", "optB88-vdW single point on a slab in our DFT code, with a search for lower electronic states, 2 runs (120 to 129 atoms): 281 to 507 s each on 32 vCPUs (AMD EPYC).", "RPBE single point on a slab in our DFT code, with a search for lower electronic states, 2 runs (120 to 129 atoms): 314 to 760 s each on 32 vCPUs (AMD EPYC).", "rev-vdW-DF2 force constants of an adsorbate by finite differences in our DFT code, 2 runs (129 atoms): 1,483 to 1,659 s each on 16 vCPUs (AMD EPYC)."]}